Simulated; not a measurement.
{"formula": "TiC2N6H12F6", "space_group": "C2/m", "property": "refractive index and optical absorption", "method": {"name": "r²SCAN+rVV10 by independent particles, moved to HSE06's gap, without excitons, local fields, phonons or spin–orbit coupling", "program": "dft", "known_error": "In our tests on three crystals of molecules or rare-gas atoms the refractive index was 6 to 9% too high, partly because their relaxed cells are denser than the measured ones."}, "notes": ["The onsets rest on HSE06's gap, which is too narrow in such crystals, and leave out excitons, which lower a real edge and so take back much of that error, or reverse it. In our two tests, that gap lay 0.3 and 0.4 eV above the measured edge of absorption.", "The remaining notes are on the crystal's structure and ground state.", "In a crystal of molecules, the gap in r²SCAN+rVV10 was typically 35 to 45% narrower than by G₀W₀ in our tests."], "values": {"refractive_index_at_long_wavelengths": 1.54, "electronic_permittivity": 2.38, "refractive_index_at_589_nm": 1.56, "refractive_index_at_589_nm_by_polarisation": {"perpendicular to the ab plane": 1.46, "along a": 1.6, "along b": 1.6}, "birefringence_at_long_wavelengths": 0.136, "birefringence_at_589_nm": 0.143, "abbe_number": 47, "onset_of_direct_absorption_at_1_per_μm_eV": 4.62, "onset_above_band_gap_eV": 0.23, "onset_of_direct_absorption_at_10_per_μm_eV": 7.2, "direct_absorption_at_589_nm_per_μm": 0, "efficiency_of_an_ideal_solar_cell_0.5_μm_thick_by_direct_absorption_percent": 0.0}, "structure": {"cell": {"a": 12.844, "b": 7.343, "c": 5.889, "beta": 114.96}, "sites": [["Ti", "2a", 0, 0, 0], ["C", "4i", 0.2736, 0, 0.7251], ["N", "4i", 0.3775, 0, 0.7266], ["N", "8j", 0.2211, 0.157, 0.7208], ["H", "8j", 0.0796, 0.3816, 0.2591], ["H", "8j", 0.1438, 0.1587, 0.7284], ["H", "8j", 0.2363, 0.2235, 0.2577], ["F", "4i", 0.1601, 0, 0.175], ["F", "8j", 0.0126, 0.1808, 0.7887]], "relaxed_in": "r²SCAN+rVV10", "starting_structure": "a calculated one from the Materials Project"}, "ground_state": {"method": "r²SCAN+rVV10", "program": "dft", "energy_above_hull_meV_per_atom": 2, "magnetic_order": "none"}, "notes_on_the_results": {"notes": ["Every transition is moved up by 1.25 eV, which makes the least direct gap 4.39 eV, as in HSE06. That is also its band gap.", "The transition across r²SCAN+rVV10's least direct gap, at Γ, is weak: its Kane energy 2|p|²/m is 0.03 eV, as a mean over polarisations. That is summed over the 2 transitions within about 0.03 eV of the lowest. The first transition at that point whose mean Kane energy is 1 eV or more lies 2.89 eV higher.", "Some polarisation reaches 1 per μm at 4.42 eV, and at 4.78 eV all of them do, a spread of 0.36 eV. The first polarisation lies perpendicular to the ab plane and the last along b, 90° apart.", "Up to 11 eV, the mean ε₂, smoothed by 0.1 eV, has peaks of 0.14 at 5.1 eV, 4.9 at 7.5 eV, 2.9 at 10.0 eV and 3.1 at 10.9 eV.", "The remaining notes are on the crystal's structure and ground state.", "The crystal's relaxation began in space group Cm with 27 atoms in the primitive cell, and ended within 0.03 Å of the higher symmetry of space group C2/m."]}, "run_times": {"this_property": ["HSE06 single point with band energies (27 atoms, 30 k-points, bands at 6 k-points): 20 s on 16 vCPUs (AMD EPYC).", "r²SCAN+rVV10 single point with independent-particle optics (27 atoms, 72 k-points, 36-point k-mesh for the optics, 121 bands, k·p interpolation between the k-points): 14 s on 16 vCPUs (AMD EPYC).", "r²SCAN+rVV10 single point with independent-particle optics (27 atoms, 72 k-points, 1 k-point for the optics, 43 empty bands): 14 s on 16 vCPUs (AMD EPYC).", "Together these used 13 vCPU-minutes."]}}